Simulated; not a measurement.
{"pair": "O–Te", "atomic_numbers": [8, 52], "series": ["Short-range repulsion between O and another atom", "Short-range repulsion between Te and another atom"], "about": "The energy of two neutral atoms as they're pushed together, over that of the separate atoms in the same method. It sets how an ion scatters and slows in plasma etching, sputtering and implantation. Each value is that of the lowest electronic state found with the nuclei at rest. A real collision can be too fast to stay in that state, and can eject electrons, and in a solid the neighbours change the last few eV.", "method": "All-electron calculations in PySCF, spin-unrestricted, with scalar relativity (spin-free X2C), Gaussian nuclei, density fitting and no spin–orbit coupling. The basis is Dyall's uncontracted all-electron triple-zeta one, to which we added even-tempered diffuse functions, and d and f functions in its gaps. It has no counterpoise correction. Of the functionals, r²SCAN is the main one, and only ωB97M-V has a term for dispersion.", "search": "At each distance r²SCAN searched the spins and the numbers of filled σ, π, δ and φ orbitals, in the like double-zeta basis, with real orbitals and the symmetry C2v. It moved one electron at a time, tried the neighbouring distances' configurations and orbitals, and tried opposite spins on the two atoms. The other methods ranked up to twelve of its configurations within 2 eV of its lowest, in that basis. Its own lowest few and each of theirs were then run in the triple-zeta basis, where each method gives its lowest. They all start from r²SCAN's orbitals, so they can miss a state that it puts higher or lacks, as where Hartree–Fock would part the two spins further, or slide into another of the same symmetry. No solution's stability was tested, so one may be a saddle point, and too high. For each free atom, up to eight within 2 eV were run in every method. A d-block atom was also run from every high-spin filling of its s and d orbitals, and of their hybrids. Under about 100 eV, Hartree–Fock then made a like search of its own for the pair, and gives the lower of its two results. MP2 and CCSD(T) weren't run on that search's states.", "correlated_methods": "CCSD(T) is unrestricted MP2 in the triple-zeta basis, plus the difference between CCSD(T) and MP2 in the double-zeta one, without its highest empty orbitals. For the pair it's the lowest over the configurations that are lowest in r²SCAN, ωB97M-V or MP2. A run with an amplitude over 0.6 has broken down, and isn't counted, for the pair or for an atom. CCSD(T) also needs the same Hartree–Fock determinant in both bases. So under 100 eV it isn't given where a jump in the difference between their MP2 correlation energies suggests otherwise, as at about 0.2% of points. MP2 and CCSD(T) correlate the outer 30 of the 60 electrons, and are given only at distances where a gap still lies between those and the rest. In MP2 tests of four heavy pairs that freeze shallow shells, that raised the repulsion by up to 4% at 20 to 110 eV, and by up to 16% at a few eV.", "formulas": "ZBL, Kr–C and Molière aren't calculations of this pair. They're the general screened Coulomb formulas that simulators of sputtering and implantation use, with the last two on Firsov's screening length, as in SDTrimSP's manual (Mutzke et al., report IPP 2019-02).", "numerical_checks": "A sample of 89 pairs was searched again, about twice as widely. Atoms with open d shells are the hardest to search, and there is one such atom in 39 of those pairs, and two in 14. Of the sample's 1845 distances, the second search was over 0.05 eV lower at 5 (at worst by 0.08 eV, for Mg–La at 2.2 Å, or 4% of its energy of 2.11 eV), and the first at 4 (at worst by 0.12 eV, for Br–Zr at 2 Å, or 7.1% of its energy of -1.67 eV). At 24 test geometries of 12 pairs, a much finer grid, exact integrals on the same density, and dropping fewer nearly dependent functions each moved r²SCAN's repulsion by at most 0.004 eV, and at most 0.7%.", "lab_check": "This sort of pair hasn't been checked against measurements, which we have only for pairs of noble gases. Pairs of noble gases missed our check against 26 curves of 14 pairs, which were fitted to the scattering of fast beams between 1954 and 1974, and mostly come from one review (Leonas, Sov. Phys. Usp. 15, 266 (1973)). At the middles of those curves, from 0.4 to 78 eV, r²SCAN's closest approach is off by a mean 5.4% (the mark was 5%, the signed mean is +3.7% and the worst 13%), CCSD(T)'s by 5.4% and the ZBL formula's by 9.7%. In its changes between pairs, of a mean 0.61 Å, r²SCAN is off by 21% (the mark was a third), with the right sign in 219 of the 222 over 0.1 Å.", "free_atoms_in_r²SCAN": {"O": {"spin": 2, "highest_filled_level_eV": -7.9}, "Te": {"spin": 2, "highest_filled_level_eV": -5.5}}, "energies_eV": [{"distance_Å": 0.2, "r²SCAN": 7700.3, "LDA": 7686.1, "PBE0": 7698.3, "ωB97M-V": 7701.3, "Hartree–Fock": 7712.6, "MP2": 7706.0, "CCSD(T)": 7706.9, "ZBL": 7704.9, "Kr–C": 7519.5, "Molière": 7294.7}, {"distance_Å": 0.25, "r²SCAN": 4747.5, "LDA": 4735.6, "PBE0": 4746.0, "ωB97M-V": 4748.2, "Hartree–Fock": 4757.3, "MP2": 4750.8, "CCSD(T)": 4751.8, "ZBL": 4781.5, "Kr–C": 4698.0, "Molière": 4650.6}, {"distance_Å": 0.3, "r²SCAN": 3122.8, "LDA": 3112.0, "PBE0": 3121.8, "ωB97M-V": 3123.7, "Hartree–Fock": 3132.5, "MP2": 3125.4, "CCSD(T)": 3126.5, "ZBL": 3138.5, "Kr–C": 3105.6, "Molière": 3165.8}, {"distance_Å": 0.35, "r²SCAN": 2174.6, "LDA": 2164.3, "PBE0": 2173.8, "ωB97M-V": 2175.7, "Hartree–Fock": 2184.8, "MP2": 2177.2, "CCSD(T)": 2178.4, "ZBL": 2147.5, "Kr–C": 2136.6, "Molière": 2256.1}, {"distance_Å": 0.4, "r²SCAN": 1570.6, "LDA": 1561.2, "PBE0": 1570.0, "ωB97M-V": 1571.9, "Hartree–Fock": 1579.9, "MP2": 1573.5, "CCSD(T)": 1574.6, "ZBL": 1517.9, "Kr–C": 1515.1, "Molière": 1661.4}, {"distance_Å": 0.45, "r²SCAN": 1148.6, "LDA": 1140.7, "PBE0": 1148.0, "ωB97M-V": 1149.9, "Hartree–Fock": 1156.6, "MP2": 1151.2, "CCSD(T)": 1151.9, "ZBL": 1101.3, "Kr–C": 1100.6, "Molière": 1253.0}, {"distance_Å": 0.5, "r²SCAN": 846.6, "LDA": 839.5, "PBE0": 846.0, "ωB97M-V": 847.6, "Hartree–Fock": 853.8, "MP2": 848.6, "CCSD(T)": 849.3, "ZBL": 816.5, "Kr–C": 815.6, "Molière": 962.0}, {"distance_Å": 0.6, "r²SCAN": 476.2, "LDA": 470.4, "PBE0": 475.8, "ωB97M-V": 477.1, "Hartree–Fock": 483.3, "MP2": 477.8, "CCSD(T)": 478.5, "ZBL": 472.3, "Kr–C": 470.0, "Molière": 588.9}, {"distance_Å": 0.7, "r²SCAN": 283.1, "LDA": 278.3, "PBE0": 282.6, "ωB97M-V": 283.6, "Hartree–Fock": 288.5, "MP2": 284.0, "CCSD(T)": 284.6, "ZBL": 287.8, "Kr–C": 284.9, "Molière": 373.1}, {"distance_Å": 0.8, "r²SCAN": 176.9, "LDA": 172.9, "PBE0": 176.5, "ωB97M-V": 177.3, "Hartree–Fock": 181.4, "MP2": 177.4, "CCSD(T)": 177.9, "ZBL": 182.2, "Kr–C": 179.5, "Molière": 241.9}, {"distance_Å": 0.9, "r²SCAN": 112.9, "LDA": 109.5, "PBE0": 112.7, "ωB97M-V": 113.4, "Hartree–Fock": 117.3, "MP2": 113.0, "CCSD(T)": 113.8, "ZBL": 118.9, "Kr–C": 116.5, "Molière": 159.5}, {"distance_Å": 1.0, "r²SCAN": 68.59, "LDA": 65.65, "PBE0": 68.39, "ωB97M-V": 68.99, "Hartree–Fock": 72.56, "MP2": 68.42, "CCSD(T)": 69.18, "ZBL": 79.4, "Kr–C": 77.38, "Molière": 106.5}, {"distance_Å": 1.1, "r²SCAN": 39.48, "LDA": 37.04, "PBE0": 39.37, "ωB97M-V": 39.8, "Hartree–Fock": 42.87, "MP2": 39.29, "CCSD(T)": 39.9, "ZBL": 54.13, "Kr–C": 52.32, "Molière": 71.87}, {"distance_Å": 1.2, "r²SCAN": 21.04, "LDA": 18.97, "PBE0": 21.01, "ωB97M-V": 21.32, "Hartree–Fock": 24.1, "MP2": 20.86, "CCSD(T)": 21.38, "ZBL": 37.55, "Kr–C": 35.88, "Molière": 48.9}, {"distance_Å": 1.3, "r²SCAN": 9.711, "LDA": 7.884, "PBE0": 9.748, "ωB97M-V": 9.965, "Hartree–Fock": 12.63, "MP2": 9.561, "CCSD(T)": 10.02, "ZBL": 26.46, "Kr–C": 24.88, "Molière": 33.51}, {"distance_Å": 1.4, "r²SCAN": 2.944, "LDA": 1.273, "PBE0": 3.039, "ωB97M-V": 3.195, "Hartree–Fock": 5.865, "MP2": 2.824, "CCSD(T)": 3.255, "ZBL": 18.91, "Kr–C": 17.4, "Molière": 23.09}, {"distance_Å": 1.5, "r²SCAN": -0.946, "LDA": -2.523, "PBE0": -0.8, "ωB97M-V": -0.682, "Hartree–Fock": 2.071, "MP2": -1.043, "CCSD(T)": -0.624, "ZBL": 13.7, "Kr–C": 12.26, "Molière": 16.0}, {"distance_Å": 1.6, "r²SCAN": -3.046, "LDA": -4.567, "PBE0": -2.849, "ωB97M-V": -2.75, "Hartree–Fock": 0.13, "MP2": -3.125, "CCSD(T)": -2.709, "ZBL": 10.04, "Kr–C": 8.691, "Molière": 11.13}], "closest_approach": {"about": "The turning point of a head-on collision with that energy in the centre-of-mass frame, by interpolating each method's energies.", "values": [{"energy_eV": 1, "distance_Å": {"r²SCAN": 1.443, "LDA": 1.406, "PBE0": 1.446, "ωB97M-V": 1.449, "Hartree–Fock": 1.537, "MP2": 1.44, "CCSD(T)": 1.451, "ZBL": 2.467, "Kr–C": 2.256, "Molière": 2.289}, "formulas'_errors_in_%_of_r²SCAN's_distance": {"ZBL": 71.0, "Kr–C": 56.4, "Molière": 58.6}, "of_the_methods_but_Hartree–Fock": {"spread_in_%_of_r²SCAN's_distance": 3.1, "against_ZBL": "all stop the atoms closer together"}}, {"energy_eV": 3, "distance_Å": {"r²SCAN": 1.399, "LDA": 1.368, "PBE0": 1.401, "ωB97M-V": 1.404, "Hartree–Fock": 1.471, "MP2": 1.397, "CCSD(T)": 1.405, "ZBL": 2.027, "Kr–C": 1.918, "Molière": 1.97}, "formulas'_errors_in_%_of_r²SCAN's_distance": {"ZBL": 44.9, "Kr–C": 37.1, "Molière": 40.8}, "of_the_methods_but_Hartree–Fock": {"spread_in_%_of_r²SCAN's_distance": 2.6, "against_ZBL": "all stop the atoms closer together"}}, {"energy_eV": 10, "distance_Å": {"r²SCAN": 1.297, "LDA": 1.277, "PBE0": 1.297, "ωB97M-V": 1.3, "Hartree–Fock": 1.333, "MP2": 1.295, "CCSD(T)": 1.3, "ZBL": 1.601, "Kr–C": 1.559, "Molière": 1.63}, "formulas'_errors_in_%_of_r²SCAN's_distance": {"ZBL": 23.5, "Kr–C": 20.2, "Molière": 25.7}, "of_the_methods_but_Hartree–Fock": {"spread_in_%_of_r²SCAN's_distance": 1.8, "against_ZBL": "all stop the atoms closer together"}}, {"energy_eV": 30, "distance_Å": {"r²SCAN": 1.146, "LDA": 1.134, "PBE0": 1.145, "ωB97M-V": 1.147, "Hartree–Fock": 1.163, "MP2": 1.145, "CCSD(T)": 1.148, "ZBL": 1.264, "Kr–C": 1.249, "Molière": 1.33}, "formulas'_errors_in_%_of_r²SCAN's_distance": {"ZBL": 10.3, "Kr–C": 9.0, "Molière": 16.1}, "of_the_methods_but_Hartree–Fock": {"spread_in_%_of_r²SCAN's_distance": 1.2, "against_ZBL": "all stop the atoms closer together"}}, {"energy_eV": 100, "distance_Å": {"r²SCAN": 0.925, "LDA": 0.919, "PBE0": 0.925, "ωB97M-V": 0.926, "Hartree–Fock": 0.934, "MP2": 0.925, "CCSD(T)": 0.927, "ZBL": 0.942, "Kr–C": 0.937, "Molière": 1.016}, "formulas'_errors_in_%_of_r²SCAN's_distance": {"ZBL": 1.8, "Kr–C": 1.2, "Molière": 9.8}, "of_the_methods_but_Hartree–Fock": {"spread_in_%_of_r²SCAN's_distance": 0.9, "against_ZBL": "all stop the atoms closer together"}}, {"energy_eV": 300, "distance_Å": {"r²SCAN": 0.688, "LDA": 0.685, "PBE0": 0.688, "ωB97M-V": 0.689, "Hartree–Fock": 0.692, "MP2": 0.689, "CCSD(T)": 0.689, "ZBL": 0.691, "Kr–C": 0.689, "Molière": 0.75}, "formulas'_errors_in_%_of_r²SCAN's_distance": {"ZBL": 0.4, "Kr–C": 0.1, "Molière": 8.9}, "of_the_methods_but_Hartree–Fock": {"spread_in_%_of_r²SCAN's_distance": 0.6, "against_ZBL": "all stop the atoms closer together"}}, {"energy_eV": 1000, "distance_Å": {"r²SCAN": 0.4726, "LDA": 0.4713, "PBE0": 0.4725, "ωB97M-V": 0.4727, "Hartree–Fock": 0.4738, "MP2": 0.4729, "CCSD(T)": 0.473, "ZBL": 0.4658, "Kr–C": 0.4657, "Molière": 0.4925}, "formulas'_errors_in_%_of_r²SCAN's_distance": {"ZBL": -1.4, "Kr–C": -1.5, "Molière": 4.2}, "of_the_methods_but_Hartree–Fock": {"spread_in_%_of_r²SCAN's_distance": 0.4, "against_ZBL": "all stop the atoms farther apart"}}, {"energy_eV": 3000, "distance_Å": {"r²SCAN": 0.3052, "LDA": 0.3048, "PBE0": 0.3052, "ωB97M-V": 0.3053, "Hartree–Fock": 0.3057, "MP2": 0.3053, "CCSD(T)": 0.3054, "ZBL": 0.3057, "Kr–C": 0.3044, "Molière": 0.3076}, "formulas'_errors_in_%_of_r²SCAN's_distance": {"ZBL": 0.2, "Kr–C": -0.3, "Molière": 0.8}, "of_the_methods_but_Hartree–Fock": {"spread_in_%_of_r²SCAN's_distance": 0.2, "against_ZBL": "all stop the atoms closer together"}}]}, "momentum_transfer_cross_section": {"about": "The classical scattering integral of 1 − cos θ over the impact area, at that energy in the centre-of-mass frame, by our own quadrature. A calculated curve counts only where it's positive, so the pair's attraction is left out. The nuclear stopping is the energy that the moving atom loses to one at rest, integrated over the impact area, and so is that area times half its loss in a head-on collision. It's for the elements' mean masses, and leaves out electronic stopping.", "values": [{"energy_eV": 100, "area_Å²": {"r²SCAN": 3.15, "LDA": 3.1, "PBE0": 3.14, "ωB97M-V": 3.15, "Hartree–Fock": 3.21, "MP2": 3.15, "CCSD(T)": 3.16, "ZBL": 3.35, "Kr–C": 3.31, "Molière": 3.85}, "formulas'_errors_in_%_of_r²SCAN's_area": {"ZBL": 6.6, "Kr–C": 5.3, "Molière": 22.4}, "nuclear_stopping": {"O on Te": {"energy_in_the_laboratory_eV": 113, "eV_Å²": {"r²SCAN": 70.1, "ZBL": 74.7}}, "Te on O": {"energy_in_the_laboratory_eV": 898, "eV_Å²": {"r²SCAN": 559.0, "ZBL": 596.0}}}}, {"energy_eV": 300, "area_Å²": {"r²SCAN": 1.87, "LDA": 1.85, "PBE0": 1.87, "ωB97M-V": 1.88, "Hartree–Fock": 1.9, "MP2": 1.88, "CCSD(T)": 1.88, "ZBL": 1.87, "Kr–C": 1.86, "Molière": 2.21}, "formulas'_errors_in_%_of_r²SCAN's_area": {"ZBL": -0.1, "Kr–C": -0.8, "Molière": 17.8}, "nuclear_stopping": {"O on Te": {"energy_in_the_laboratory_eV": 338, "eV_Å²": {"r²SCAN": 125.0, "ZBL": 125.0}}, "Te on O": {"energy_in_the_laboratory_eV": 2693, "eV_Å²": {"r²SCAN": 999.0, "ZBL": 998.0}}}}, {"energy_eV": 1000, "area_Å²": {"r²SCAN": 0.912, "LDA": 0.907, "PBE0": 0.912, "ωB97M-V": 0.913, "Hartree–Fock": 0.919, "MP2": 0.914, "CCSD(T)": 0.915, "ZBL": 0.893, "Kr–C": 0.891, "Molière": 1.03}, "formulas'_errors_in_%_of_r²SCAN's_area": {"ZBL": -2.2, "Kr–C": -2.3, "Molière": 12.9}, "nuclear_stopping": {"O on Te": {"energy_in_the_laboratory_eV": 1125, "eV_Å²": {"r²SCAN": 203.0, "ZBL": 199.0}}, "Te on O": {"energy_in_the_laboratory_eV": 8975, "eV_Å²": {"r²SCAN": 1620.0, "ZBL": 1590.0}}}}, {"energy_eV": 3000, "area_Å²": {"r²SCAN": 0.416, "LDA": 0.414, "PBE0": 0.416, "ωB97M-V": 0.416, "Hartree–Fock": 0.417, "MP2": 0.416, "CCSD(T)": 0.416, "ZBL": 0.407, "Kr–C": 0.406, "Molière": 0.435}, "formulas'_errors_in_%_of_r²SCAN's_area": {"ZBL": -2.0, "Kr–C": -2.3, "Molière": 4.7}, "nuclear_stopping": {"O on Te": {"energy_in_the_laboratory_eV": 3376, "eV_Å²": {"r²SCAN": 278.0, "ZBL": 272.0}}, "Te on O": {"energy_in_the_laboratory_eV": 26926, "eV_Å²": {"r²SCAN": 2220.0, "ZBL": 2170.0}}}}]}, "electronic_states": {"about": "In r²SCAN. The screening is the energy as a share of the bare nuclei's repulsion. The spin is the excess of electrons with one spin over those with the other, or 2S. Where S² is well over S(S + 1), the determinant mixes several spin states, and its spin needn't be the true ground state's. Other methods' spins are given where their lowest configuration's differs. A dipole is positive if the second atom's end is. The next configuration's energy is over the lowest's, and is given only where one that was run lies within 1 eV. It has to differ in its numbers of σ, π, δ or φ electrons, or of doubly filled orbitals.", "values": [{"distance_Å": 0.2, "screening": 0.257, "electrons": "24 σ, 28 π, 8 δ", "spin": 0, "S²": 0.0, "highest_filled_level_eV": -7.68, "dipole_D": -1.79, "starts_tried": 4}, {"distance_Å": 0.25, "screening": 0.198, "electrons": "24 σ, 28 π, 8 δ", "spin": 0, "S²": 0.0, "highest_filled_level_eV": -7.44, "dipole_D": -2.3, "starts_tried": 5}, {"distance_Å": 0.3, "screening": 0.156, "electrons": "24 σ, 28 π, 8 δ", "spin": 0, "S²": 0.0, "highest_filled_level_eV": -6.86, "dipole_D": -2.88, "starts_tried": 5}, {"distance_Å": 0.35, "screening": 0.127, "electrons": "24 σ, 28 π, 8 δ", "spin": 0, "S²": 0.0, "highest_filled_level_eV": -5.41, "dipole_D": -3.81, "starts_tried": 7}, {"distance_Å": 0.4, "screening": 0.105, "electrons": "24 σ, 28 π, 8 δ", "spin": 0, "S²": 0.0, "highest_filled_level_eV": -3.32, "dipole_D": -4.0, "spin_in_other_methods": {"Hartree–Fock": 2}, "next_configuration_eV": 0.4, "starts_tried": 11}, {"distance_Å": 0.45, "screening": 0.0863, "electrons": "25 σ, 27 π, 8 δ", "spin": 2, "S²": 2.01, "highest_filled_level_eV": -4.05, "dipole_D": 1.69, "spin_in_other_methods": {"LDA": 0}, "next_configuration_eV": 0.52, "starts_tried": 10}, {"distance_Å": 0.5, "screening": 0.0707, "electrons": "25 σ, 27 π, 8 δ", "spin": 2, "S²": 2.01, "highest_filled_level_eV": -3.65, "dipole_D": 2.13, "spin_in_other_methods": {"LDA": 0}, "next_configuration_eV": 0.37, "starts_tried": 10}, {"distance_Å": 0.6, "screening": 0.0477, "electrons": "24 σ, 28 π, 8 δ", "spin": 0, "S²": 0.0, "highest_filled_level_eV": -3.23, "dipole_D": -0.94, "starts_tried": 7}, {"distance_Å": 0.7, "screening": 0.0331, "electrons": "24 σ, 28 π, 8 δ", "spin": 0, "S²": 0.0, "highest_filled_level_eV": -4.13, "dipole_D": -1.78, "starts_tried": 8}, {"distance_Å": 0.8, "screening": 0.0236, "electrons": "24 σ, 28 π, 8 δ", "spin": 0, "S²": 0.0, "highest_filled_level_eV": -4.34, "dipole_D": -2.32, "next_configuration_eV": 0.94, "starts_tried": 8}, {"distance_Å": 0.9, "screening": 0.017, "electrons": "25 σ, 27 π, 8 δ", "spin": 2, "S²": 2.01, "highest_filled_level_eV": -3.87, "dipole_D": -2.76, "next_configuration_eV": 0.08, "starts_tried": 14}, {"distance_Å": 1.0, "screening": 0.0114, "electrons": "26 σ, 26 π, 8 δ", "spin": 2, "S²": 2.01, "highest_filled_level_eV": -4.9, "dipole_D": -1.69, "starts_tried": 11}, {"distance_Å": 1.1, "screening": 0.00725, "electrons": "26 σ, 26 π, 8 δ", "spin": 2, "S²": 2.01, "highest_filled_level_eV": -4.78, "dipole_D": -0.7, "starts_tried": 9}, {"distance_Å": 1.2, "screening": 0.00421, "electrons": "26 σ, 26 π, 8 δ", "spin": 2, "S²": 2.01, "highest_filled_level_eV": -4.85, "dipole_D": 0.06, "starts_tried": 18}, {"distance_Å": 1.3, "screening": 0.00211, "electrons": "26 σ, 26 π, 8 δ", "spin": 2, "S²": 2.01, "highest_filled_level_eV": -5.02, "dipole_D": 0.69, "starts_tried": 18}, {"distance_Å": 1.4, "screening": 0.000688, "electrons": "26 σ, 26 π, 8 δ", "spin": 2, "S²": 2.01, "highest_filled_level_eV": -5.23, "dipole_D": 1.25, "starts_tried": 18}, {"distance_Å": 1.5, "screening": -0.000237, "electrons": "26 σ, 26 π, 8 δ", "spin": 2, "S²": 2.01, "highest_filled_level_eV": -5.46, "dipole_D": 1.73, "starts_tried": 16}, {"distance_Å": 1.6, "screening": -0.000814, "electrons": "26 σ, 26 π, 8 δ", "spin": 2, "S²": 2.01, "highest_filled_level_eV": -5.7, "dipole_D": 2.13, "starts_tried": 13}]}, "convergence_with_the_basis": [{"distance_Å": 0.3, "r²SCAN_eV": {"double_zeta": 3143.3, "triple_zeta": 3122.8, "quadruple_zeta": 3120.5}, "triple_over_quadruple_in_%": 0.1}, {"distance_Å": 0.7, "r²SCAN_eV": {"double_zeta": 288.5, "triple_zeta": 283.1, "quadruple_zeta": 282.4}, "triple_over_quadruple_in_%": 0.2}, {"distance_Å": 1.1, "r²SCAN_eV": {"double_zeta": 39.98, "triple_zeta": 39.48, "quadruple_zeta": 39.41}, "triple_over_quadruple_in_%": 0.2}, {"distance_Å": 1.4, "r²SCAN_eV": {"double_zeta": 3.129, "triple_zeta": 2.944, "quadruple_zeta": 2.919}, "triple_over_quadruple_in_%": 0.9}], "against_VASP": {"about": "How close VASP's PAW files can come. These are other runs than those above: r²SCAN without spin and with Fermi smearing of 0.3 eV, for the pair and its atoms, so that both codes treat spin and occupations alike. The values are free energies. VASP had its PBE-made files, a cubic box of 11 Å and the stated cutoff. Its error is against PySCF with all electrons, and includes those of its frozen cores, its overlapping spheres, its cutoff and its box, and that of PySCF's basis. The box's reached 3.5% in tests with Cs, at 3 eV. VASP's error is given as a percentage only where the all-electron repulsion is over 3 eV. A null is a run that didn't converge or finish, as VASP's may not where its spheres overlap far.", "values": [{"distance_Å": 0.8, "all_electrons_eV": 175.0, "VASP_eV": {"O and Te at 400 eV": 119.4, "O_h_GW and Te_sv_GW at 900 eV": 189.5}, "error_in_%": {"O and Te at 400 eV": -31.8, "O_h_GW and Te_sv_GW at 900 eV": 8.3}}, {"distance_Å": 0.9, "all_electrons_eV": 111.0, "VASP_eV": {"O and Te at 400 eV": 78.83, "O_h_GW and Te_sv_GW at 900 eV": 116.6}, "error_in_%": {"O and Te at 400 eV": -29.0, "O_h_GW and Te_sv_GW at 900 eV": 5.1}}, {"distance_Å": 1.0, "all_electrons_eV": 67.16, "VASP_eV": {"O and Te at 400 eV": 50.38, "O_h_GW and Te_sv_GW at 900 eV": 69.62}, "error_in_%": {"O and Te at 400 eV": -25.0, "O_h_GW and Te_sv_GW at 900 eV": 3.7}}, {"distance_Å": 1.1, "all_electrons_eV": 38.01, "VASP_eV": {"O and Te at 400 eV": 30.43, "O_h_GW and Te_sv_GW at 900 eV": 38.95}, "error_in_%": {"O and Te at 400 eV": -19.9, "O_h_GW and Te_sv_GW at 900 eV": 2.5}}, {"distance_Å": 1.2, "all_electrons_eV": 19.55, "VASP_eV": {"O and Te at 400 eV": 16.64, "O_h_GW and Te_sv_GW at 900 eV": 19.81}, "error_in_%": {"O and Te at 400 eV": -14.9, "O_h_GW and Te_sv_GW at 900 eV": 1.4}}, {"distance_Å": 1.3, "all_electrons_eV": 8.195, "VASP_eV": {"O and Te at 400 eV": 7.35, "O_h_GW and Te_sv_GW at 900 eV": 8.248}, "error_in_%": {"O and Te at 400 eV": -10.3, "O_h_GW and Te_sv_GW at 900 eV": 0.6}}, {"distance_Å": 1.4, "all_electrons_eV": 1.41, "VASP_eV": {"O and Te at 400 eV": 1.292, "O_h_GW and Te_sv_GW at 900 eV": 1.409}}, {"distance_Å": 1.5, "all_electrons_eV": -2.499, "VASP_eV": {"O and Te at 400 eV": -2.458, "O_h_GW and Te_sv_GW at 900 eV": -2.515}}, {"distance_Å": 1.6, "all_electrons_eV": -4.615, "VASP_eV": {"O and Te at 400 eV": -4.591, "O_h_GW and Te_sv_GW at 900 eV": -4.637}}, {"distance_Å": 1.8, "all_electrons_eV": -5.955, "VASP_eV": {"O and Te at 400 eV": -5.977, "O_h_GW and Te_sv_GW at 900 eV": -5.973}}, {"distance_Å": 2.0, "all_electrons_eV": -5.571, "VASP_eV": {"O and Te at 400 eV": -5.587, "O_h_GW and Te_sv_GW at 900 eV": -5.582}}]}, "run_times": ["a free atom's levels in PySCF, in r²SCAN and then Hartree–Fock, to choose its frozen core, 2 runs (1 atoms): 2 to 5 s each on 16 vCPUs (AMD EPYC).", "all-electron runs of a free atom in PySCF: a search of its configurations in r²SCAN, and then LDA, PBE0, ωB97M-V, Hartree–Fock, MP2 and CCSD(T), 2 runs (1 atoms): 7 to 182 s each on 16 vCPUs (AMD EPYC).", "all-electron runs of the pair at each distance in PySCF: a search of its configurations in r²SCAN, and then LDA, PBE0, ωB97M-V, Hartree–Fock, MP2 and CCSD(T) (2 atoms): 1,397 s on 32 vCPUs (Intel Xeon).", "a search of the pair's configurations, in all-electron Hartree–Fock in PySCF (2 atoms): 172 s on 16 vCPUs (Intel Xeon).", "all-electron r²SCAN single points without spin in PySCF, of the pair and its atoms (2 atoms): 97 s on 16 vCPUs (Intel Xeon)."]}